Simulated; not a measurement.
{"formula": "PuPt2Si2", "space_group": "P4/nmm", "property": "relaxed structure and formation energy", "method": {"name": "r²SCAN", "program": "dft", "known_error": "On compounds of Pa to Cm in our tests, with or without rVV10, it missed over 50 measured formation enthalpies by 0.07 to 0.08 eV per atom and 147 volumes by 2.2% on average."}, "notes": ["A learned potential took the relaxation's first steps, and DFT finished it. No distortion of lower symmetry was looked for, except any that an order of spins or orbitals brings, so the crystal may be unstable against one.", "The values with spin–orbit coupling rest on a further run, with no atom moved and the spins started along c. All the others leave it out. With Pa to Cm we haven't tested the coupling's effect on the formation energy, which can differ much between functionals.", "The hull is built from a list of measured and predicted phases of these elements, in the same method. Most of those were relaxed by a learned potential and then loosely by DFT, which in a few left the potential's cell as it was.", "In our tests the cohesive energies of 22 transition metals missed by 0.4 eV per atom on average, and a compound carries its elements' errors in proportion.", "In our tests the cohesive energies of Th to Cm missed by up to 1 eV per atom.", "The density takes Pu's mass number as 244.", "The states at the Fermi level are averaged over about 0.1 eV.", "A label such as Pt1 counts that element's sites, in the structure's order.", "A partly filled 5f shell has several states in r²SCAN, and a calculation can end in one that is up to 0.1 eV per atom above the lowest, with another gap and another ranking of the magnetic orders. In our tests, r²SCAN's volumes for metals with moments on plutonium ran from 6% too small to 10% too large.", "The moments on plutonium are the spins alone, without the orbital moment, which opposes the spin and is usually as large or larger. The real moments on plutonium, and their order, may be quite different, and in many such metals they vanish. With five 5f electrons plutonium's real moment is about 1 μB at most, and with six it is zero, so a larger spin here doesn't mean a larger real moment.", "Plutonium has no stable isotope, so this crystal is radioactive.", "DFT can miss strong correlation in the 5f bands of plutonium, so the real states at the Fermi level may be quite different.", "r²SCAN can give a metal moments that are too large, or that the real one lacks, and can choose the wrong order."], "caution": "Some of these results are doubtful; see the notes after them.", "values": {"formation_energy_eV_per_atom": -1.048, "energy_above_hull_meV_per_atom": 0, "cohesive_energy_eV_per_atom": 5.84, "band_gap_eV": 0.0, "states_at_fermi_level_per_eV_per_atom": 0.8, "unenhanced_sommerfeld_coefficient_mJ_per_K2_per_mol_of_atoms": 1.89, "density_g_per_cm3": 13.11, "volume_Å3_per_atom": 17.49, "magnetic_order": "antiferromagnetic", "kind_of_order_is_decided_in_this_method": true, "net_moment_μB_per_formula_unit": 0.0, "formation_energy_with_spin_orbit_eV_per_atom": -1.035, "band_gap_with_spin_orbit_eV": 0.0, "states_at_fermi_level_with_spin_orbit_per_eV_per_atom": 0.73, "dimensions_of_bonding": 3, "is_polar": false, "nearest_neighbours_Å": {"Pt–Si": 2.4, "Pu–Si": 3.21}, "neighbours": {"Pu": "8 Si at 3.21 Å and 8 Pt (4 at 3.23 and 4 at 3.26 Å) [1 more Si at 3.79 Å]", "Pt1": "4 Si at 2.49 Å, 4 Pt at 2.99 Å and 4 Pu at 3.26 Å", "Pt2": "5 Si (1 at 2.40 and 4 at 2.42 Å) and 4 Pu at 3.23 Å", "Si1": "4 Pt at 2.42 Å, 4 Si at 2.99 Å and 4 Pu at 3.21 Å", "Si2": "5 Pt (1 at 2.40 and 4 at 2.49 Å) and 4 Pu at 3.21 Å [1 more Pu at 3.79 Å]"}, "lowest_mixture_of_other_formulas": [{"formula": "Pu2Pt3Si5", "space_group": "Ibam", "share_of_atoms": 0.667, "formation_energy_eV_per_atom": -0.936, "structure_is_from": "the Materials Project"}, {"formula": "PuPt3Si", "space_group": "P4mm", "share_of_atoms": 0.333, "formation_energy_eV_per_atom": -1.064, "structure_is_by_analogy": true}], "energy_above_that_mixture_meV_per_atom": -70}, "structure": {"origin_choice": 2, "cell": {"a": 4.227, "c": 9.79}, "sites": [["Pu", "2c", 0.25, 0.25, 0.2537], ["Pt", "2a", 0.75, 0.25, 0], ["Pt", "2c", 0.25, 0.25, 0.6212], ["Si", "2b", 0.75, 0.25, 0.5], ["Si", "2c", 0.25, 0.25, 0.8664]], "relaxed_in": "r²SCAN", "before_relaxation": {"source": "a calculated one from the Materials Project", "space_group": "P4/nmm", "origin_choice": 2, "cell": {"a": 4.212, "c": 9.841}, "sites": [["Pu", "2c", 0.25, 0.25, 0.2527], ["Pt", "2a", 0.75, 0.25, 0], ["Pt", "2c", 0.25, 0.25, 0.6215], ["Si", "2b", 0.75, 0.25, 0.5], ["Si", "2c", 0.25, 0.25, 0.865]]}}, "notes_on_the_results": {"notes": ["The formation energy is relative to distorted δ-Pu (not its usual form, antiferromagnetic in r²SCAN, unlike the real metal), fcc Pt and diamond Si.", "Learned potentials relaxed some other structures of this formula and put them higher, and DFT didn't calculate them. The nearest is in space group I4/mmm, and is estimated to lie about 75 meV per atom higher.", "The relaxed crystal is itself among the listed phases, one from the Materials Project, and the Materials Project or the COD lists a sample in its space group.", "In its magnetic order, a distortion shifts atoms by up to 0.03 Å, which is averaged out in the structure that is given."]}, "run_times": {"relaxation_and_ground_state": ["r²SCAN single point, 4 runs (10 atoms, spin-polarised): from 18 s (64 k-points) to 54 s (486 k-points) on 4 vCPUs (AMD EPYC), summing to 2.5 min.", "r²SCAN single point, 9 runs (20 atoms, spin-polarised): from 26 s to 2.4 min (both of those: 128 k-points, light settings) on 16 vCPUs (AMD EPYC), summing to 10 min.", "r²SCAN relaxation, 7 runs (spin-polarised): from 47 s (10 atoms, 256 k-points, 6 steps) to 9.1 min (20 atoms, 120 k-points, 11 steps) on 16 vCPUs (AMD EPYC), summing to 33 min.", "r²SCAN single point with band energies (20 atoms, 288 k-points, bands at 205 k-points, spin-polarised): 4.3 min on 16 vCPUs (AMD EPYC).", "r²SCAN single point with density of states (20 atoms, 72 k-points, 576-point k-mesh for the density of states, spin-polarised): 2.0 min on 16 vCPUs (AMD EPYC).", "r²SCAN+SOC single point with density of states (20 atoms, 72 k-points, 576-point k-mesh for the density of states): 43 min on 16 vCPUs (AMD EPYC).", "Together these used 25 vCPU-hours."]}}